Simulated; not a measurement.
{"material": "amorphous SiO₂/largely crystalline HfO₂ with an oxide layer of 75% Be and 25% In", "family": "dipole layers between amorphous silica and largely crystalline hafnia", "design": {"dopant": "In", "codopant": "Be", "share": 75}, "added_cations_1e14_per_cm2": {"Be": 5.44, "In": 1.81}, "method": "Learned potentials made this structure. NEP89 quenched the two films, and PET-MAD relaxed them, and then, with every mass set to 25 u, melted the middle of the stack at 5000 K, held it at 3200 K for 4.5 ps, cooled it to 1400 K in 9 ps and then to 100 K, and relaxed it. r²SCAN at 500 eV (PAW, Γ point, dipole correction) then relaxed it for up to 12 steps, towards 0.12 eV/Å. Atoms tagged 0 stayed where the potentials put them, and those tagged 2 moved as one body. The undoped stacks' and crystalline oxides' values were calculated beforehand in the DFT code, with the same PAW files. A threshold shift is the vacuum step of a blank, which is the same stack with a layer of HfO₂, less this stack's.", "check_against_measurements": "This method missed its check: for six elements, differences between mean shifts were 0.32 V off, where 0.25 was allowed and predicting no change gives 0.44. That supports a large change's direction, and not its size. The other quantities are unchecked. No measured shift was compared for Be. No measured shift was compared for In.", "limits": "There is no silicon channel, gate metal or fixed charge, and the layer was put at the interface by hand. The potentials have no explicit long-range electrostatics. PET-MAD's energies favour large dipoles more than r²SCAN's do, so it probably exaggerates differences between layers. The slab's free faces can set its gap. The melt's height is fixed by an assumed volume for each oxide, which the added thickness mostly repeats.", "note": "This is one small glass. Its step scatters from glass to glass by 0.6 to 1.2 V, depending on the layer, so only the mean of many is a prediction. A state's shares are as the DFT code divides it among the atoms, and another division would give other shares.", "zero_of_the_shifts": "The blank only adds HfO₂ to HfO₂, which should shift nothing, yet its vacuum step lies 0.26 ± 0.05 V from that of the stack with no layer, for an unknown cause. So the zero of these shifts is unsure by about that much, and those from the blank were mostly more negative than the measured ones.", "threshold_shift_of_all_cells_V": {"mean": 0.143, "standard_error": 0.076, "cells": 128, "mean_from_the_stack_with_no_layer": 0.407}, "r2SCAN": {"vacuum_step_hafnia_less_silica_eV": -1.202, "slab_gap_eV": 3.986, "highest_filled_state_shares": {"Si": 0.0, "O": 0.95, "Hf": 0.05, "Be": 0.0, "In": 0.0}, "lowest_empty_state_shares": {"Si": 0.01, "O": 0.49, "Hf": 0.23, "Be": 0.01, "In": 0.25}, "threshold_shift_V": -0.82, "largest_force_left_eV_per_angstrom": 0.083, "dopants": {"Be": {"effective_coordination_number": 3.39, "oxygen_bond_angstrom": 1.607, "share_of_its_oxygens_on_Si": 0.33, "share_of_its_oxygens_on_Hf": 0.72}, "In": {"effective_coordination_number": 4.9, "oxygen_bond_angstrom": 2.133, "share_of_its_oxygens_on_Si": 0.55, "share_of_its_oxygens_on_Hf": 0.73}}, "Si_O_Si_bridges": 39, "oxygens_on_one_Si": 18, "O_O_bonds": 0}, "structure_from_the_learned_potentials": {"cell_angstrom": [10.5, 10.5, 28.0], "elements": "Si O O Si O O Si O O O O O O O O O O O Si Si O Si O O O O Si Si O O Si O O Si Si O Si O Si Si O O O O Si Si O O O O O O O Si Si O O O Si Si Si O O Si O O O Si O O O Si O Hf Hf O Hf O O O Hf O O Hf O O O O O O Hf Hf Hf O O O O Hf O Hf Hf O O Hf Hf O O Hf O Hf Hf O Hf O Hf O Hf O O O O O Hf O O Hf O O O Hf O O O O O O O O O O O Hf O Hf Be O O O Be O O Be O Be O In O In O Be Be", "tags": "11011001011100100110111101100100010001010000011110010010001101101000101011122212211221222112121122221112122112222112111122112212112121122122111211111111111111111", "positions_angstrom": [[5.255, 10.021, 11.112], [3.353, 6.432, 10.041], [6.627, 9.704, 5.476], [9.872, 1.563, 12.261], [9.209, 6.228, 11.648], [6.718, 4.893, 7.67], [4.509, 2.993, 8.383], [5.877, 2.934, 9.254], [7.6, 8.615, 7.768], [4.145, 10.368, 14.332], [6.713, 6.026, 12.284], [6.607, 9.804, 10.203], [5.556, 5.339, 5.333], [1.045, 4.351, 5.994], [4.072, 9.92, 9.994], [8.348, 3.036, 8.333], [1.243, 9.675, 5.607], [7.539, 4.71, 10.222], [6.27, 2.873, 15.341], [0.204, 8.68, 6.384], [3.572, 6.727, 12.717], [8.299, 9.971, 16.298], [5.018, 8.89, 12.218], [0.206, 7.028, 9.719], [4.457, 6.346, 7.452], [8.335, 1.695, 12.652], [3.013, 5.772, 11.503], [7.862, 9.688, 6.553], [9.864, 2.401, 6.296], [10.362, 4.461, 10.153], [4.021, 10.445, 8.493], [7.293, 3.114, 5.885], [2.915, 6.08, 5.36], [0.66, 3.068, 9.956], [3.371, 5.82, 8.515], [4.822, 3.277, 6.804], [7.117, 3.914, 8.914], [0.284, 2.474, 13.281], [1.555, 5.878, 6.249], [7.71, 6.09, 11.032], [3.652, 4.265, 8.933], [3.831, 10.454, 5.372], [1.917, 5.953, 7.83], [3.85, 1.557, 8.582], [6.113, 4.17, 6.331], [1.238, 9.83, 12.223], [7.306, 7.279, 10.017], [1.413, 5.778, 11.761], [5.11, 0.954, 11.972], [1.891, 1.73, 6.225], [5.171, 9.845, 7.511], [2.086, 3.086, 10.655], [8.015, 0.734, 7.042], [0.844, 2.901, 6.73], [0.073, 5.877, 10.837], [9.223, 9.119, 5.875], [2.683, 10.059, 7.657], [0.941, 3.118, 8.343], [0.101, 8.632, 9.576], [7.617, 8.757, 9.435], [2.395, 0.167, 6.17], [3.976, 4.509, 12.016], [5.36, 7.35, 14.571], [8.362, 2.306, 6.862], [1.147, 9.213, 10.699], [4.749, 7.971, 5.454], [0.517, 7.113, 5.992], [4.431, 6.442, 5.838], [9.11, 9.18, 9.908], [0.293, 8.938, 7.99], [10.308, 10.495, 12.526], [5.069, 9.499, 5.912], [1.678, 8.798, 13.473], [1.106, 9.12, 15.805], [1.159, 2.656, 15.0], [3.728, 9.12, 20.848], [4.845, 7.372, 21.136], [6.21, 0.369, 22.609], [2.272, 5.945, 17.942], [3.726, 5.626, 20.848], [4.843, 0.371, 21.134], [3.016, 2.272, 14.048], [2.673, 7.594, 15.583], [7.509, 9.115, 22.237], [3.728, 2.123, 20.846], [10.13, 3.514, 18.964], [8.978, 5.618, 20.848], [6.254, 2.115, 20.65], [8.653, 0.365, 22.659], [7.778, 2.989, 15.851], [3.79, 8.484, 13.754], [2.26, 9.119, 22.241], [9.123, 3.899, 17.098], [3.404, 3.873, 22.66], [2.526, 4.284, 15.687], [5.199, 0.33, 19.01], [8.653, 3.864, 22.658], [4.842, 3.874, 21.134], [8.658, 7.367, 22.665], [7.505, 2.114, 22.235], [3.562, 7.527, 17.504], [1.939, 8.898, 17.708], [4.88, 7.523, 19.064], [2.257, 2.121, 22.236], [5.246, 5.634, 13.408], [0.961, 3.872, 22.61], [8.979, 9.115, 20.848], [9.11, 7.311, 17.35], [4.972, 3.975, 19.004], [10.097, 7.367, 21.14], [10.093, 3.866, 21.135], [1.008, 9.11, 20.657], [7.508, 5.616, 22.237], [10.481, 2.251, 16.709], [6.227, 9.143, 18.521], [3.409, 7.374, 22.667], [0.817, 1.978, 18.532], [7.487, 3.751, 18.436], [10.49, 7.367, 15.673], [7.445, 0.1, 17.57], [6.256, 9.113, 20.653], [6.216, 7.367, 22.61], [3.788, 3.986, 17.296], [1.572, 0.5, 15.205], [6.211, 3.87, 22.608], [2.257, 5.622, 22.24], [0.004, 7.583, 18.984], [1.004, 2.115, 20.652], [9.769, 9.433, 16.816], [1.17, 5.776, 16.053], [6.255, 5.617, 20.652], [2.43, 0.409, 12.411], [1.006, 5.615, 20.654], [0.168, 0.158, 19.036], [4.886, 5.798, 17.131], [3.403, 0.373, 22.659], [8.977, 2.114, 20.844], [7.517, 7.497, 18.672], [0.966, 7.366, 22.616], [0.962, 0.371, 22.61], [8.421, 0.266, 14.96], [6.462, 5.564, 18.46], [7.929, 5.7, 16.938], [10.093, 0.366, 21.135], [5.16, 0.783, 13.578], [5.139, 8.682, 16.819], [5.683, 4.161, 14.575], [10.373, 5.605, 17.646], [7.8, 1.217, 13.965], [10.441, 4.396, 15.376], [10.241, 1.925, 10.69], [2.773, 0.707, 14.093], [2.591, 2.622, 18.016], [0.814, 9.147, 19.014], [6.242, 1.582, 14.329], [6.259, 2.064, 18.5], [5.253, 2.668, 16.636], [3.33, 2.366, 12.0], [7.59, 8.452, 16.106], [6.098, 8.061, 15.748], [0.878, 6.107, 18.892]]}, "structure_after_r2SCAN": {"cell_angstrom": [10.5, 10.5, 28.0], "elements": "Si O O Si O O Si O O O O O O O O O O O Si Si O Si O O O O Si Si O O Si O O Si Si O Si O Si Si O O O O Si Si O O O O O O O Si Si O O O Si Si Si O O Si O O O Si O O O Si O Hf Hf O Hf O O O Hf O O Hf O O O O O O Hf Hf Hf O O O O Hf O Hf Hf O O Hf Hf O O Hf O Hf Hf O Hf O Hf O Hf O O O O O Hf O O Hf O O O Hf O O O O O O O O O O O Hf O Hf Be O O O Be O O Be O Be O In O In O Be Be", "tags": "11011001011100100110111101100100010001010000011110010010001101101000101011122212211221222112121122221112122112222112111122112212112121122122111211111111111111111", "positions_angstrom": [[5.303, 10.097, 11.036], [3.324, 6.483, 10.0], [6.627, 9.704, 5.476], [9.846, 1.623, 12.118], [9.172, 6.261, 11.646], [6.718, 4.893, 7.67], [4.509, 2.993, 8.383], [5.874, 2.938, 9.256], [7.6, 8.615, 7.768], [4.104, 10.498, 14.19], [6.674, 6.075, 12.252], [6.635, 9.906, 10.11], [5.556, 5.339, 5.333], [1.045, 4.351, 5.994], [4.081, 9.893, 9.978], [8.348, 3.036, 8.333], [1.243, 9.675, 5.607], [7.515, 4.751, 10.202], [6.287, 2.946, 15.138], [0.204, 8.68, 6.384], [3.531, 6.862, 12.6], [8.334, 10.136, 16.048], [5.153, 9.012, 12.191], [0.176, 7.051, 9.712], [4.457, 6.346, 7.452], [8.298, 1.802, 12.42], [2.962, 5.84, 11.455], [7.862, 9.688, 6.553], [9.864, 2.401, 6.296], [10.292, 4.504, 10.117], [4.021, 10.445, 8.493], [7.293, 3.114, 5.885], [2.915, 6.08, 5.36], [0.63, 3.136, 9.925], [3.371, 5.82, 8.515], [4.822, 3.277, 6.804], [7.117, 3.914, 8.914], [0.247, 2.562, 13.115], [1.555, 5.878, 6.249], [7.681, 6.13, 11.014], [3.652, 4.265, 8.933], [3.831, 10.454, 5.372], [1.917, 5.953, 7.83], [3.85, 1.557, 8.582], [6.113, 4.17, 6.331], [1.224, 9.94, 12.112], [7.28, 7.338, 10.024], [1.369, 5.827, 11.744], [5.1, 1.055, 11.831], [1.891, 1.73, 6.225], [5.171, 9.845, 7.511], [2.02, 3.276, 10.678], [8.015, 0.734, 7.042], [0.844, 2.901, 6.73], [0.024, 5.906, 10.826], [9.223, 9.119, 5.875], [2.683, 10.059, 7.657], [0.941, 3.118, 8.343], [0.088, 8.651, 9.561], [7.622, 8.797, 9.419], [2.395, 0.167, 6.17], [3.95, 4.609, 11.963], [5.354, 7.466, 14.424], [8.362, 2.306, 6.862], [1.16, 9.265, 10.625], [4.749, 7.971, 5.454], [0.517, 7.113, 5.992], [4.431, 6.442, 5.838], [9.11, 9.212, 9.902], [0.293, 8.938, 7.99], [10.279, 10.566, 12.419], [5.069, 9.499, 5.912], [1.669, 8.93, 13.364], [1.114, 9.273, 15.567], [1.176, 2.82, 14.79], [3.763, 9.283, 20.547], [4.881, 7.535, 20.836], [6.246, 0.532, 22.309], [2.279, 6.121, 17.68], [3.762, 5.788, 20.548], [4.878, 0.534, 20.834], [3.03, 2.388, 13.889], [2.701, 7.734, 15.366], [7.544, 9.277, 21.937], [3.763, 2.286, 20.546], [10.155, 3.675, 18.678], [9.014, 5.781, 20.548], [6.29, 2.278, 20.35], [8.688, 0.528, 22.359], [7.8, 3.103, 15.598], [3.805, 8.599, 13.629], [2.296, 9.282, 21.941], [9.141, 4.061, 16.836], [3.439, 4.035, 22.36], [2.602, 4.536, 15.358], [5.232, 0.479, 18.725], [8.688, 4.026, 22.358], [4.878, 4.036, 20.834], [8.693, 7.529, 22.365], [7.541, 2.277, 21.935], [3.571, 7.69, 17.269], [1.968, 9.063, 17.473], [4.934, 7.664, 18.776], [2.293, 2.284, 21.936], [5.184, 5.732, 13.334], [0.997, 4.034, 22.31], [9.015, 9.277, 20.547], [9.131, 7.458, 17.075], [4.977, 4.143, 18.694], [10.132, 7.529, 20.839], [10.128, 4.029, 20.835], [1.044, 9.272, 20.357], [7.543, 5.778, 21.937], [10.442, 2.391, 16.447], [6.266, 9.306, 18.234], [3.445, 7.536, 22.367], [0.832, 2.139, 18.235], [7.503, 3.932, 18.161], [10.506, 7.521, 15.41], [7.504, 0.278, 17.327], [6.292, 9.275, 20.353], [6.251, 7.529, 22.31], [3.854, 4.121, 16.952], [1.545, 0.661, 15.017], [6.247, 4.032, 22.308], [2.293, 5.784, 21.94], [0.035, 7.744, 18.694], [1.04, 2.278, 20.352], [9.788, 9.573, 16.564], [1.199, 5.945, 15.785], [6.291, 5.779, 20.352], [2.404, 0.531, 12.261], [1.041, 5.778, 20.354], [0.193, 0.318, 18.734], [4.9, 5.96, 16.839], [3.439, 0.535, 22.359], [9.013, 2.276, 20.544], [7.554, 7.653, 18.4], [1.002, 7.528, 22.315], [0.997, 0.534, 22.31], [8.46, 0.414, 14.705], [6.468, 5.742, 18.166], [7.946, 5.864, 16.644], [10.129, 0.528, 20.835], [5.139, 0.863, 13.432], [5.139, 8.867, 16.567], [5.634, 4.236, 14.446], [10.386, 5.76, 17.375], [7.783, 1.337, 13.736], [10.48, 4.546, 15.126], [10.257, 1.923, 10.555], [2.751, 0.835, 13.942], [2.557, 2.808, 17.595], [0.84, 9.311, 18.726], [6.246, 1.662, 14.132], [6.337, 2.2, 18.228], [5.278, 2.709, 16.42], [3.368, 2.452, 11.843], [7.591, 8.636, 15.861], [6.109, 8.239, 15.528], [0.901, 6.266, 18.596]]}, "run_times": ["melt and quench of 2 cells with the learned potential PET-MAD, 64 runs (161 atoms): 4,097 to 6,039 s each on 4 vCPUs (AMD EPYC).", "r²SCAN relaxation, 128 runs (161 atoms): 120 to 942 s each on 16 vCPUs (AMD EPYC, Intel Xeon).", "HSE06 single point, 4 runs (161 atoms): 430 to 622 s each on 16 vCPUs (AMD EPYC)."]}